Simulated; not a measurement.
{"formula": "Rb2Ba3Cu2Sb2S10", "space_group": "C2/m", "property": "electronic permittivity and Born charges", "method": {"name": "HSE06 perturbation theory, with the ions held, on the structure from r²SCAN+rVV10", "program": "dft", "known_error": "In our tests of HSE06 on 19 crystals without moments, the electronic permittivity was typically 2% from the measured one, and at worst 35% too low."}, "notes": ["The indices and the reflectance, at normal incidence, hold well below the gap and above the vibrations, and the polarisability is by Clausius and Mossotti's relation. A single permittivity is a mean over directions, and the single index and the reflectance follow from the mean electronic permittivity. The principal indices are listed lowest first, and the birefringence is their spread.", "Tensors have x along a and y in the plane of a and b, and a Born tensor is that of the atom at its site's listed position, with a row for each direction of the field. An element's sites are numbered in the structure's order.", "The structure's stability wasn't tested in HSE06.", "The values leave out spin–orbit coupling.", "The remaining notes are on the crystal's structure and ground state.", "r²SCAN+rVV10 puts Cu's and Ag's filled d levels too high, so such a compound's gap is typically 0.6 to 1.1 eV too narrow, and can close."], "caution": "Some of these results are doubtful; see the notes after them.", "values": {"electronic_permittivity": 5.25, "refractive_index": 2.29, "principal_refractive_indices": [2.148, 2.289, 2.429], "birefringence": 0.281, "reflectance_below_the_gap": 0.154, "electronic_polarisability_Å3_per_formula_unit": 67.9, "electronic_permittivity_tensor": [[4.85, 0, -0.3], [0, 5.9, 0], [-0.3, 0, 5.0]], "born_charges_e": [{"site": "Rb", "mean": 1.49, "tensor": [[1.53, 0, -0.16], [0, 1.27, 0], [0.01, 0, 1.67]]}, {"site": "Ba1", "mean": 2.89, "tensor": [[2.03, 0, -0.4], [0, 2.94, 0], [-0.35, 0, 3.71]]}, {"site": "Ba2", "mean": 2.66, "tensor": [[3.1, 0, 0.44], [0, 2.66, 0], [0.23, 0, 2.22]]}, {"site": "Cu", "mean": 0.55, "tensor": [[0.75, 0, 0.02], [0, 0.75, 0], [-0.29, 0, 0.15]]}, {"site": "Sb", "mean": 2.1, "tensor": [[1.63, 0, -0.86], [0, 2.78, 0], [-0.51, 0, 1.9]]}, {"site": "S1", "mean": -1.97, "tensor": [[-1.8, 0, 0.59], [0, -1.7, 0], [0.24, 0, -2.4]]}, {"site": "S2", "mean": -1.14, "tensor": [[-1.24, 0, 0.19], [-0.09, -1.08, -0.27], [0.22, -0.35, -1.1]]}, {"site": "S3", "mean": -2.0, "tensor": [[-1.87, 0.34, -0.11], [0.56, -2.53, -0.12], [0.02, -0.31, -1.6]]}]}, "structure": {"cell": {"a": 15.878, "b": 7.344, "c": 9.257, "beta": 116}, "sites": [["Rb", "4i", 0.2895, 0, 0.066], ["Ba", "2a", 0, 0, 0], ["Ba", "4i", 0.1664, 0, 0.5098], ["Cu", "4h", 0, 0.2927, 0.5], ["Sb", "4i", 0.4331, 0, 0.7814], ["S", "4i", 0.3825, 0, 0.4919], ["S", "8j", 0.0653, 0.1464, 0.738], ["S", "8j", 0.1698, 0.2551, 0.2198]], "relaxed_in": "r²SCAN+rVV10", "starting_structure": "a calculated one from the Open Quantum Materials Database"}, "ground_state": {"method": "r²SCAN+rVV10", "program": "dft", "energy_above_hull_meV_per_atom": 0, "magnetic_order": "none"}, "notes_on_the_results": {"notes": ["Those differ slightly, which adds to the error of any difference between the runs, and can by itself fail a check.", "The field's k-mesh was a little too coarse. So HSE06's response is corrected by two thirds of the change that r²SCAN shows from that mesh to a converged one, since HSE06's electronic permittivity changed by about that share in our tests. Uncorrected, the mean electronic permittivity is 5.11."]}, "run_times": {"this_property": ["HSE06 single point (19 atoms, 12 k-points): 19 s on 16 vCPUs (AMD EPYC).", "HSE06 DFPT permittivity and Born charges with their ground state (19 atoms, 12 k-points): 21 min on 32 vCPUs (AMD EPYC).", "r²SCAN DFPT permittivity and Born charges with their ground state (19 atoms, 12 k-points): 1.9 min on 16 vCPUs (AMD EPYC).", "r²SCAN DFPT permittivity and Born charges with their ground state (19 atoms, 36 k-points, further k-points of its own for the field's response): 44 s on 16 vCPUs (AMD EPYC).", "Together these used 12 vCPU-hours."]}}